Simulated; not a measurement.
{"formula": "Zr6Pd2O", "space_group": "P2_1/c", "property": "relaxed structure and formation energy", "method": {"name": "r²SCAN", "program": "dft", "known_error": "On alloys and other crystals with few anions or none in our tests, it missed measured formation enthalpies by 0.05 eV per atom and volumes by 1.5% on average. Its competing phases and elements may have used any of our builds. Put on one zero, their energies agreed within 0.13 meV per atom in nine of ten, but about one magnetic run in fifty ended in another state."}, "notes": ["A learned potential took the relaxation's first steps, and DFT finished it. No distortion of lower symmetry was looked for, except any that an order of spins or orbitals brings, so the crystal may be unstable against one.", "The hull is built from a list of measured and predicted phases of these elements, in the same method. Most of those were relaxed by a learned potential and then loosely by DFT, which in a few left the potential's cell as it was.", "In our tests the cohesive energies of 22 transition metals missed by 0.4 eV per atom on average, and a compound carries its elements' errors in proportion.", "The states at the Fermi level are averaged over about 0.1 eV.", "A label such as Zr1 counts that element's sites, in the structure's order.", "Our list of phases has no other structure of this formula, so none was compared."], "structure": {"cell": {"a": 5.816, "b": 6.33, "c": 10.881, "beta": 119.75}, "sites": [["Zr", "4e", 0.091, 0.0249, 0.2421], ["Zr", "4e", 0.2047, 0.6848, 0.0473], ["Zr", "4e", 0.3798, 0.1911, 0.0458], ["Pd", "4e", 0.3552, 0.1088, 0.7546], ["O", "2a", 0, 0, 0]], "relaxed_in": "r²SCAN", "before_relaxation": {"source": "a calculated one from the Alexandria database", "space_group": "P2_1/c", "cell": {"a": 5.828, "b": 6.354, "c": 10.938, "beta": 119.6}, "sites": [["Zr", "4e", 0.0959, 0.0232, 0.2428], ["Zr", "4e", 0.2026, 0.6842, 0.0446], ["Zr", "4e", 0.3791, 0.1936, 0.0428], ["Pd", "4e", 0.3571, 0.1066, 0.7545], ["O", "2a", 0, 0, 0]]}}, "values": {"formation_energy_eV_per_atom": -0.915, "energy_above_hull_meV_per_atom": 76, "cohesive_energy_eV_per_atom": 5.94, "band_gap_eV": 0.0, "states_at_fermi_level_per_eV_per_atom": 0.68, "unenhanced_sommerfeld_coefficient_mJ_per_K2_per_mol_of_atoms": 1.61, "density_g_per_cm3": 7.41, "volume_Å3_per_atom": 19.32, "magnetic_order": "none", "dimensions_of_bonding": 3, "is_polar": false, "nearest_neighbours_Å": {"Zr–O": 2.25, "Zr–Pd": 2.67}, "neighbours": {"Zr1": "1 O at 2.42 Å, 3 Pd (2 at 2.75 and 1 at 3.31 Å) and 12 Zr at 3.27 to 3.74 Å", "Zr2": "1 O at 2.25 Å, 3 Pd (1 at 2.71, 1 at 2.73 and 1 at 3.32 Å) and 10 Zr at 3.13 to 3.71 Å", "Zr3": "1 O at 2.34 Å, 3 Pd (1 at 2.67, 1 at 2.72 and 1 at 3.14 Å) and 11 Zr at 3.13 to 3.85 Å", "Pd": "9 Zr (6 at 2.67 to 2.75 and 3 at 3.14 to 3.32 Å)", "O": "6 Zr (2 at 2.25, 2 at 2.34 and 2 at 2.42 Å) [OZr₆ octahedron, angles 86 to 94°]"}, "shortest_distances_of_other_pairs_Å": {"Pd–Pd": 3.61}, "lowest_mixture_of_other_formulas": [{"formula": "Zr2Pd", "space_group": "I4/mmm", "share_of_atoms": 0.444, "formation_energy_eV_per_atom": -0.49, "structure_is_from": "the Materials Project"}, {"formula": "Zr3O", "space_group": "R-3c", "share_of_atoms": 0.296, "formation_energy_eV_per_atom": -1.52, "structure_is_from": "the Materials Project"}, {"formula": "Zr4Pd2O", "space_group": "Fd-3m", "share_of_atoms": 0.259, "formation_energy_eV_per_atom": -1.246, "structure_is_from": "the Materials Project"}], "energy_above_that_mixture_meV_per_atom": 76}, "notes_on_the_results": {"notes": ["The formation energy is relative to ω-Zr (lower in r²SCAN than its usual form), fcc Pd (ferromagnetic in r²SCAN, unlike the real metal; the moments lower that metal by about 10 meV per Pd atom) and O₂ molecules.", "No lower state came from starting with parallel or opposed spins."]}, "run_times": {"relaxation_and_ground_state": ["The learned potential PET-MAD, first guess at the structure, which DFT may not use (18 atoms): 14 s on 4 vCPUs (AMD EPYC).", "r²SCAN single point (18 atoms, 30 k-points, spin-polarised): 42 s on 4 vCPUs (Intel Xeon).", "r²SCAN single point, 13 runs (18 atoms): from 9 s (90 k-points, light settings) to 55 s (90 k-points, spin-polarised, light settings) on 16 vCPUs, summing to 5.3 min.", "r²SCAN relaxation (18 atoms, 120 k-points, 7 steps): 32 s on 16 vCPUs (Intel Xeon).", "r²SCAN single point with band energies (18 atoms, 120 k-points, bands at 200 k-points): 22 s on 16 vCPUs (AMD EPYC).", "Together these used 1.7 vCPU-hours."]}}